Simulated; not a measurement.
{"formula": "CeNiGe2", "space_group": "Cmcm", "property": "surface energy and work function", "of": {"face": "(0 0 1)", "termination": "CeNiGe2, with CeNiGe2 at 2.11 Å beneath it as cut"}, "method": {"name": "r²SCAN on a slab", "program": "dft", "known_error": "In our r²SCAN tests on four faces of Fe and Ni, work functions were 0.25 to 1.0 eV too low, and Fe's mean surface energy matched measurement; other magnets' are untested."}, "notes": ["The slab was started in the crystal's magnetic order, and no other was tried at the face.", "Its f electrons can settle in other orbitals than the crystal's, which isn't checked directly. In our tests that moved a metal's surface energy by about 0.1 J/m², and made an oxide's far too high.", "The surface stress is rough: in our test on one face of a metal, it went from 0.8 to 1.9 N/m with the mesh and the thickness.", "The moments are sizes, for each element's outermost atoms, however deep those lie. Each is within a sphere whose radius is about 0.4 of its atom's shortest bond, so a change in that bond at the face changes the value by that alone.", "The cut breaks 16.9 Ce–Ge (3.14 to 3.20 Å), 11.3 Ce–Ni (3.23 Å), 5.6 Ni–Ge (2.39 Å) and 2.8 Ge–Ge (2.54 Å) bonds per nm², for the two new faces together.", "The slab is bare and stoichiometric. A learned potential (PET-OMat) chose its cut and starting positions, from which r²SCAN relaxed it. A reconstruction may have been missed, and no other thickness was tried.", "The remaining notes are on the crystal's structure and ground state.", "r²SCAN leaves the 4f electron of trivalent Ce at the Fermi level, which can make an insulator a metal. A partly filled 4f shell has several states in r²SCAN, and a calculation can end in one that is up to 0.1 eV per atom above the lowest.", "r²SCAN can give a metal moments that are too large, or that the real one lacks, and can choose the wrong order."], "values": {"surface_energy_J_per_m2": 1.15, "work_function_eV": 3.89, "tensile_surface_stress_averaged_over_directions_N_per_m": 2.0, "outer_atoms_move_out_from_slab_middle_A": {"Ce": -0.04, "Ni": -0.12, "Ge": {"least": -0.01, "greatest": 0.14}}, "moment_within_spheres_of_topmost_atoms_μB": {"Ce": 0.98}, "their_moment_within_spheres_in_the_crystal_μB": {"Ce": 0.88}}, "structure": {"cell": {"a": 4.269, "b": 16.62, "c": 4.209}, "sites": [["Ce", "4c", 0, 0.1093, 0.25], ["Ni", "4c", 0, 0.3175, 0.25], ["Ge", "4c", 0, 0.4573, 0.25], ["Ge", "4c", 0, 0.7502, 0.25]], "relaxed_in": "r²SCAN", "starting_structure": "a measured one from the Crystallography Open Database", "slab": {"atoms": 48, "thickness_A": 12.6, "surface_cell": {"a": 8.54, "b": 8.58, "gamma": 75.6}}}, "ground_state": {"method": "r²SCAN", "program": "dft", "energy_above_hull_meV_per_atom": 0, "magnetic_order": "antiferromagnetic"}, "run_times": {"this_property": ["The learned potential PET-OMat, first guess at the structure, which DFT may not use (16 atoms): 9 s on 4 vCPUs (AMD EPYC).", "The learned potential PET-OMat, screening and relaxations of candidate slabs, 3 runs (at most 96 atoms): from 36 s (1 face) to 2.2 min (12 faces) on 16 vCPUs, summing to 3.5 min.", "r²SCAN relaxation in a fixed cell, 3 runs (spin-polarised, cell with vacuum): from 3.2 min (32 atoms, 49 k-points, 5 steps) to 7.5 min (32 atoms, 28 k-points, 6 steps) on 16 vCPUs (Intel Xeon), summing to 18 min.", "r²SCAN single point, 6 runs (spin-polarised): from 95 s (16 atoms, 800 k-points) to 8.3 min (32 atoms, 60 k-points, cell with vacuum) on 16 vCPUs, summing to 25 min.", "Together these used 13 vCPU-hours.", "These runs were for 3 cuts of its faces together."]}}